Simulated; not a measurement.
{"material": "amorphous Si₉₀B₁₀ oxide", "family": "silicate glasses and oxynitrides", "design": {"base": "Si", "second": "B", "second_percent": 10, "third": null, "third_percent": 0, "fourth": null, "fourth_percent": 0, "nitrogen": 0}, "nominal_atomic_percent": {"B": 3.39, "O": 66.1, "Si": 30.51}, "method": "One cell of this glass, which learned potentials quenched from the melt and DFT then relaxed. One cell's values scatter about the glass's. Springs kept the hot anions from pairing. So fast a quench leaves more disorder than a real glass has, and the composition may really crystallise or unmix. VASP then calculated the cells in r²SCAN+rVV10 at one k-point, without spin. A cell counts as relaxed if no force is over 0.15 eV/Å. A learned potential proposes how the ions follow a strain or a field, and directions in which it slides are pinned. That can leave one cell's modulus a fifth too high. The moduli are Voigt's averages, an upper bound. Neighbours are counted within 1.32 times the cation's usual distance to its three nearest anions, and their means are over the cations. The mean bond length averages each kind of bond's median. The formation energy is from the elements' crystals and molecules, whose runs had their own cutoff and k-meshes, with no correction. The electrons' responses are plain r²SCAN's. The spectrum is of independent electrons on a finer mesh, with the empty bands raised by HSE06's shift. Tauc's line is fitted where α is 30,000 to 200,000 per cm, and no gap is given where it ends well below the cells' lowest transitions. The index is at 633 nm, from ε∞ in a finite field, with that spectrum's dispersion.", "check_against_measurements": {"summary": "Against measurements on dense films and bulk glasses of oxides and oxynitrides, this method's mean error, and its root-mean-square error in a change, were: density 1% low and 5% (45 cases); Young's modulus 18% low and 21% (29 cases); index 1% high and 3% (34 cases); dielectric constant κ 3% low and 37% (76 cases); Tauc gap 13% low and 23% (31 cases, and 1 with no value). Over amorphous materials of all sorts, they were 1% high and 2% for 50 bond lengths, and 1% high and 13% for 53 coordination numbers. No formation energy or thermal conductivity was compared.", "properties": {"density": {"bar": "met", "least_change_taken_as_resolved": "12%"}, "Young's modulus": {"bar": "missed, with an error in a change of 21% (23% among films), against a bar of 11% and 64% for predicting no change", "least_change_taken_as_resolved": "26%"}, "refractive index": {"bar": "missed, with an error in a change of 4.1% among films, against a bar of 3.5% and 19% for predicting no change", "least_change_taken_as_resolved": "7%"}, "dielectric constant κ": {"bar": "missed, with an error in a change of 37% (45% among films), against a bar of 15% and 90% for predicting no change", "least_change_taken_as_resolved": "57%"}, "Tauc gap": {"bar": "missed, with an error in a change of 23%, against a bar of 9% and 39% for predicting no change", "least_change_taken_as_resolved": "26%"}, "mean bond length": {"bar": "missed, with an error in a change of 2.7% among films, against a bar of 2% and 22% for predicting no change", "least_change_taken_as_resolved": "4%"}, "mean coordination number": {"bar": "missed, with an error in a change of 13% (15% among films), against a bar of 10% and 69% for predicting no change", "least_change_taken_as_resolved": "17%"}}}, "atoms_in_the_cell": {"B": 2, "O": 65, "Si": 31}, "density_g_per_cm3": 2.228, "youngs_modulus_gpa": 62.253, "mean_coordination": 3.939, "mean_bond_length_angstrom": 1.609, "formation_energy_ev_per_atom": -2.959, "bulk_modulus_gpa": 40.354, "shear_modulus_gpa": 25.044, "failures": [], "structure_from_the_learned_potential": {"cubic_cell_side_angstrom": 11.307, "positions_angstrom": {"B": [[6.671, 9.808, 6.728], [6.732, 3.423, 1.131]], "O": [[6.283, 3.904, 8.59], [9.619, 5.014, 1.634], [5.879, 2.42, 6.534], [9.432, 6.569, 10.813], [4.693, 0.751, 4.965], [3.85, 7.589, 10.861], [7.576, 2.404, 1.394], [8.894, 5.459, 8.529], [10.756, 9.776, 0.199], [2.649, 9.634, 9.717], [1.152, 3.237, 5.807], [9.669, 10.67, 4.546], [6.09, 11.051, 6.943], [8.097, 7.313, 1.491], [4.798, 11.106, 9.348], [10.775, 8.209, 4.783], [6.445, 9.271, 1.293], [8.178, 0.049, 1.87], [11.134, 10.076, 6.652], [2.552, 0.504, 8.322], [3.275, 4.896, 2.007], [0.604, 5.745, 4.79], [1.646, 5.093, 7.443], [2.35, 7.222, 8.779], [9.149, 0.544, 10.933], [10.069, 2.329, 1.283], [4.91, 2.365, 10.266], [6.129, 0.375, 0.279], [11.269, 0.791, 8.416], [3.552, 0.41, 0.243], [6.798, 3.96, 11.174], [9.204, 0.48, 6.929], [9.629, 6.05, 6.002], [3.599, 9.586, 7.28], [10.091, 4.054, 10.54], [0.73, 4.216, 0.973], [5.748, 11.071, 2.901], [5.096, 5.731, 3.833], [1.437, 3.681, 3.366], [3.076, 4.872, 5.087], [2.661, 2.537, 1.27], [1.298, 1.301, 10.61], [5.816, 3.857, 2.067], [4.042, 7.191, 5.923], [4.75, 5.184, 10.26], [9.793, 10.118, 9.002], [8.287, 9.251, 10.857], [10.502, 3.892, 7.326], [1.337, 9.13, 2.009], [4.701, 9.442, 4.832], [0.072, 5.986, 9.255], [1.281, 0.382, 1.772], [5.282, 6.326, 1.325], [7.417, 0.844, 5.029], [10.724, 7.46, 1.602], [5.418, 5.006, 6.348], [7.912, 4.113, 6.525], [1.227, 7.882, 11.05], [0.885, 10.429, 4.219], [5.987, 8.658, 6.985], [1.413, 2.847, 8.506], [6.445, 7.375, 10.662], [3.202, 10.708, 3.137], [0.427, 7.309, 6.968], [7.871, 9.729, 6.106]], "Si": [[11.006, 6.826, 5.6], [1.34, 1.325, 8.999], [4.414, 5.723, 5.309], [10.457, 3.849, 0.814], [10.351, 10.985, 7.757], [7.33, 8.261, 0.396], [9.499, 10.276, 10.593], [8.541, 11.136, 5.596], [4.863, 0.765, 10.662], [9.939, 5.479, 9.756], [2.522, 8.085, 10.128], [6.013, 0.983, 5.871], [3.459, 10.506, 8.619], [0.81, 3.711, 7.308], [2.172, 1.139, 0.651], [8.765, 1.344, 1.019], [9.23, 4.874, 7.052], [6.374, 3.882, 6.987], [1.653, 10.493, 2.803], [4.567, 10.794, 3.949], [5.639, 3.824, 10.05], [2.027, 3.869, 1.888], [9.472, 6.557, 1.127], [10.961, 9.806, 5.052], [5.08, 6.581, 11.054], [0.327, 8.584, 0.876], [6.635, 10.846, 1.592], [1.568, 4.427, 4.778], [4.856, 5.163, 2.336], [4.522, 8.697, 6.269], [1.123, 6.441, 8.132]]}}, "structure_relaxed_by_dft": {"cubic_cell_side_angstrom": 11.293, "positions_angstrom": {"B": [[6.66, 9.787, 6.718], [6.728, 3.419, 1.143]], "O": [[6.271, 3.906, 8.587], [9.607, 5.0, 1.634], [5.864, 2.416, 6.541], [9.445, 6.568, 10.806], [4.671, 0.757, 4.96], [3.848, 7.592, 10.855], [7.581, 2.404, 1.398], [8.885, 5.47, 8.516], [10.754, 9.764, 0.204], [2.627, 9.629, 9.712], [1.145, 3.222, 5.792], [9.652, 10.666, 4.528], [6.075, 11.033, 6.931], [8.079, 7.291, 1.489], [4.8, 11.076, 9.348], [10.76, 8.201, 4.762], [6.434, 9.257, 1.291], [8.178, 0.047, 1.881], [11.109, 10.061, 6.637], [2.564, 0.519, 8.318], [3.278, 4.9, 1.993], [0.603, 5.739, 4.778], [1.656, 5.089, 7.413], [2.358, 7.214, 8.767], [9.14, 0.539, 10.923], [10.073, 2.323, 1.286], [4.902, 2.356, 10.259], [6.134, 0.379, 0.289], [11.264, 0.791, 8.387], [3.549, 0.402, 0.247], [6.788, 3.954, 11.168], [9.18, 0.477, 6.923], [9.613, 6.047, 5.986], [3.59, 9.573, 7.281], [10.067, 4.044, 10.522], [0.734, 4.23, 0.949], [5.75, 11.05, 2.91], [5.085, 5.743, 3.832], [1.428, 3.679, 3.343], [3.072, 4.85, 5.07], [2.659, 2.54, 1.257], [1.292, 1.298, 10.595], [5.811, 3.855, 2.079], [4.012, 7.178, 5.922], [4.732, 5.174, 10.262], [9.79, 10.102, 8.993], [8.288, 9.231, 10.854], [10.49, 3.897, 7.314], [1.349, 9.118, 2.004], [4.692, 9.432, 4.837], [0.087, 5.961, 9.237], [1.276, 0.388, 1.772], [5.29, 6.327, 1.324], [7.395, 0.848, 5.018], [10.708, 7.453, 1.618], [5.402, 5.003, 6.346], [7.897, 4.107, 6.52], [1.223, 7.856, 11.04], [0.884, 10.419, 4.211], [5.974, 8.635, 6.983], [1.412, 2.857, 8.501], [6.44, 7.366, 10.635], [3.202, 10.694, 3.127], [0.429, 7.302, 6.956], [7.857, 9.713, 6.084]], "Si": [[10.991, 6.822, 5.585], [1.339, 1.332, 8.985], [4.398, 5.715, 5.305], [10.449, 3.843, 0.807], [10.333, 10.971, 7.744], [7.319, 8.246, 0.395], [9.496, 10.258, 10.584], [8.523, 11.127, 5.58], [4.865, 0.757, 10.658], [9.933, 5.474, 9.741], [2.517, 8.076, 10.119], [5.995, 0.986, 5.865], [3.453, 10.496, 8.616], [0.811, 3.709, 7.293], [2.169, 1.138, 0.648], [8.766, 1.34, 1.027], [9.213, 4.876, 7.04], [6.36, 3.88, 6.985], [1.654, 10.483, 2.799], [4.56, 10.78, 3.948], [5.628, 3.818, 10.044], [2.028, 3.877, 1.869], [9.461, 6.546, 1.134], [10.94, 9.798, 5.035], [5.074, 6.577, 11.04], [0.33, 8.567, 0.882], [6.635, 10.83, 1.6], [1.56, 4.413, 4.762], [4.855, 5.167, 2.338], [4.508, 8.679, 6.269], [1.133, 6.432, 8.115]]}}, "run_times": ["melt and quench on the learned potential PET-MAD-S 1.6 (with VASP's single points, to correct its pressure), 6 runs (98 to 103 atoms): 2,833 to 8,096 s each on 4 vCPUs (AMD EPYC, Intel Xeon).", "r²SCAN+rVV10 relaxation in VASP, 6 runs (98 to 103 atoms): 263 to 503 s each on 16 vCPUs (AMD EPYC, Intel Xeon).", "r²SCAN response to a field in VASP, 4 runs (98 to 100 atoms): 1,167 to 2,490 s each on 16 vCPUs (AMD EPYC).", "r²SCAN response to a field in VASP (again, by damped steps, as the Born charges had missed their sum rule), 3 runs (100 atoms): 1,241 to 2,400 s each on 16 vCPUs (AMD EPYC, Intel Xeon).", "r²SCAN+rVV10 force constants in VASP, 4 runs (98 to 100 atoms): 507 to 675 s each on 16 vCPUs (AMD EPYC).", "r²SCAN+rVV10 elastic constants in VASP, 6 runs (98 to 103 atoms): 654 to 1,532 s each on 16 vCPUs (AMD EPYC).", "HSE06 levels in VASP, 4 runs (98 to 100 atoms): 120 to 163 s each on 16 vCPUs (AMD EPYC, Intel Xeon).", "r²SCAN optical spectrum in VASP, 4 runs (98 to 100 atoms): 346 to 605 s each on 16 vCPUs (AMD EPYC, Intel Xeon)."]}